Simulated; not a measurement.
{"formula": "AuScSnS3", "space_group": "Pnma", "property": "refractive index and optical absorption", "method": {"name": "r²SCAN by independent particles, moved to HSE06's gap, without excitons, local fields, phonons or spin–orbit coupling", "program": "dft", "known_error": "In our tests on 54 crystals with direct gaps over 1.2 eV, it missed the refractive index measured below the gap by 3% on average, while Abbe numbers were about a quarter too high, and absorption near the edge was often only half the measured."}, "notes": ["Coordinates of k are in the reciprocal axes of the conventional cell."], "caution": "Some of these results are doubtful; see the notes after them.", "structure": {"cell": {"a": 9.774, "b": 3.814, "c": 14.372}, "sites": [["Au", "4c", 0.1848, 0.25, 0.145], ["Sc", "4c", 0.1549, 0.25, 0.4577], ["Sn", "4c", 0.0329, 0.25, 0.7997], ["S", "4c", 0.0055, 0.25, 0.606], ["S", "4c", 0.1716, 0.25, 0.9852], ["S", "4c", 0.2785, 0.25, 0.2929]], "relaxed_in": "r²SCAN", "starting_structure": "a calculated one from the Open Quantum Materials Database"}, "values": {"refractive_index_at_long_wavelengths": 3.27, "electronic_permittivity": 10.7, "refractive_index_at_589_nm": 4.03, "refractive_index_at_589_nm_by_polarisation": {"along a": 4.38, "along b": 3.6, "along c": 4.11}, "birefringence_at_long_wavelengths": 0.193, "birefringence_at_589_nm": 0.785, "abbe_number": null, "onset_of_direct_absorption_at_1_per_μm_eV": 1.66, "onset_above_band_gap_eV": 1.06, "onset_of_direct_absorption_at_10_per_μm_eV": 1.84, "direct_absorption_at_589_nm_per_μm": 20, "efficiency_of_an_ideal_solar_cell_0.5_μm_thick_by_direct_absorption_percent": 6.5}, "ground_state": {"method": "r²SCAN", "program": "dft", "energy_above_hull_meV_per_atom": 31, "magnetic_order": "none"}, "notes_on_the_results": {"notes": ["Every transition is moved up by 0.38 eV, which makes the least direct gap 1.65 eV, as in HSE06. The band gap in HSE06 is 0.59 eV, and without phonons nothing is absorbed between the two.", "The transition across r²SCAN's least direct gap, at a point near k = (0, 0.43, 0.02), is allowed: its Kane energy 2|p|²/m is 1.20 eV, as a mean over polarisations (0.00 along a, 3.6 along b and 0.00 along c).", "The polarisations' onsets lie close together: their spread, from where one reaches 1 per μm to where all do, is 0.06 eV.", "Up to 9 eV, the mean ε₂, smoothed by 0.1 eV, has peaks of 11 at 2.8 eV and 11 at 5.0 eV.", "Light of 589 nm lies above the direct gap, so the index there is the real part of a complex one, which we haven't tested and which can change fast with the wavelength. The mean index doesn't rise from 656 nm to 486, where it is 4.14 and 3.56, so it has no Abbe number.", "Sunlight (AM1.5G) offers 62.6 mA/cm² above the band gap of 0.59 eV, of which a film 500 nm thick on a mirror, with no reflection at its front, absorbs 23.7 by direct transitions. With only the radiative loss of a perfect absorber with that gap, a film's efficiency would be 6.5%. With so indirect a gap a real film also absorbs with a phonon's help, as silicon does, and could be far more efficient.", "Spin–orbit coupling, which is left out, narrows the least direct gap by 0.06 eV, and may move the onsets by as much.", "The onsets share the error of HSE06's gap. In our tests on 27 semiconductors to which it gave under 1 eV, HSE06 missed the measured gap by 0.2 eV on average.", "The remaining notes are on the crystal's structure and ground state.", "In r²SCAN, a gap as narrow as this crystal's is often half the real one, or less."]}, "run_times": {"this_property": ["HSE06 single point with band energies (24 atoms, 32 k-points, bands at 6 k-points): 1.7 min on 32 vCPUs (Intel Xeon).", "r²SCAN single point with independent-particle optics (24 atoms, 60 k-points, 30-point k-mesh for the optics, 244 bands, k·p interpolation between the k-points): 3.7 min on 4 vCPUs (Intel Xeon).", "r²SCAN single point with independent-particle optics (24 atoms, 60 k-points, 1 k-point for the optics, 55 empty bands): 47 s on 4 vCPUs (Intel Xeon).", "Together these used 72 vCPU-minutes."]}}